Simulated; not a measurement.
{"formula": "Co4InSe8", "space_group": "F-43m", "property": "magnetic ground state among collinear orders", "method": {"name": "r²SCAN", "program": "dft", "known_error": "On metals of V to Ni other than oxides and halides in our tests, it told rightly whether a magnet has a net moment or is an antiferromagnet in 82 of 96, made strong magnets' net moments 14% too large on average, and gave moments to 13 of 22 that have no magnetic order. Its competing phases and elements may have used any of our builds. Put on one zero, their energies agreed within 0.13 meV per atom in nine of ten, but about one magnetic run in fifty ended in another state."}, "values": {"magnetic_order": "none", "kind_of_order_is_decided_in_this_method": true, "net_moment_μB_per_formula_unit": 0.0}, "structure": {"cell": {"a": 10.231}, "sites": [["Co", "16e", 0.3794, 0.3794, 0.3794], ["In", "4a", 0, 0, 0], ["Se", "16e", 0.1434, 0.1434, 0.1434], ["Se", "16e", 0.6094, 0.6094, 0.6094]], "relaxed_in": "r²SCAN", "starting_structure": "a calculated one from the Alexandria database"}, "ground_state": {"method": "r²SCAN", "program": "dft", "energy_above_hull_meV_per_atom": 53}, "notes_on_the_results": {"notes": ["No lower state came from starting with parallel or opposed spins.", "The ground state's Fermi level lies less than 0.1 eV below a gap of about 0.5 eV, with 1 hole between them for every 13 atoms."]}}